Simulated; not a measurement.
{"formula": "Sr3Au", "space_group": "P4/mmm", "property": "orbital make-up of the electronic states", "method": {"name": "r²SCAN, with Löwdin's projections of the states", "program": "our DFT code", "known_error": "In our tests on 61 crystals, our DFT code and VASP agreed within 0.05 eV on a centre and 1 point on a share nine times in ten, but another choice of orbitals often changes a share by 10 to 60% of itself, and typically moves a centre by 0.1 eV, or by 0.3 for an early metal's d and 0.7 for a metal's p."}, "notes": ["Our DFT code projects the states on free atoms' orbitals, made orthogonal by Löwdin's method, and our own script averages over energy, so counts and shares are approximate.", "A shell's centre is the mean energy of the middle 80% of its filled states, over all its element's atoms, and its marks are the means around their 10% and 90% points. Its count includes its share of the bonds, so a formally empty shell has one too.", "Energies are from the Fermi level, and states are counted down to −12 eV. A shell may have gaps between its marks, so its centre is a mean and needn't be a level. Weight in a distant band can pull a mark far out, and the centre too.", "Densities of states are of both spins, and are converged to about 5%, except beside narrow peaks and in dips. Those at the Fermi level are averaged over about 0.1 eV, so beside a steep edge they take in its tail.", "The rest of the states lies in shells that aren't named, such as most elements' outer s, or in no orbital, as between the atoms. Most metals' empty p shells aren't projected on, so their neighbours' counts and shares take in part of that weight.", "The empty d shell of Sr is projected on for the shares, and not for the counts.", "The d shell of Sr is wide enough to take in part of the neighbours' states, so its weight at the Fermi level can be too high.", "These states are calculated without spin–orbit coupling, which would split Au 5d."], "caution": "The crystal's structure or ground state is in some doubt; see the notes after the results.", "values": {"filled_shells": {"Au 5d": {"electrons_per_atom": 9.9, "centre_eV": -4.56, "lower_mark_eV": -4.8, "upper_mark_eV": -4.3}}, "states_at_the_fermi_level_per_eV_per_atom": 0.55, "mean_states_per_eV_per_atom_in_ranges_from_the_fermi_level": {"−1.5 to 0 eV": 0.62, "−0.3 to 0 eV": 0.8, "0 to 0.3 eV": 0.63, "0 to 1.5 eV": 1.05}, "shares_at_the_fermi_level_percent": {"Sr 4d": 69, "Au 5d": 2, "the rest": 29}, "states_at_the_fermi_level_per_eV_per_atom_of_its_element": {"Sr 4d": 0.5, "Au 5d": 0.036}}, "structure": {"cell": {"a": 3.93, "c": 10.458}, "sites": [["Sr", "1a", 0, 0, 0], ["Sr", "2h", 0.5, 0.5, 0.3271], ["Au", "1b", 0, 0, 0.5]], "relaxed_in": "r²SCAN", "starting_structure": "a calculated one from the Alexandria database"}, "ground_state": {"method": "r²SCAN", "program": "our DFT code", "energy_above_hull_meV_per_atom": null, "magnetic_order": "antiferromagnetic"}, "notes_on_the_results": {"notes": ["Within 1.5 eV of the Fermi level the density of states, per eV and atom and averaged over about 0.1 eV, is highest (1.58) at +1.25 eV. Within 1.5 eV of the Fermi level it is lowest (0.41) at −1.30 eV.", "The remaining notes are on the crystal's structure and ground state.", "The spin density's absolute value adds up to 1.14 μB per formula unit, and the moments within atomic spheres, without their signs, to 0.04. Before it's relaxed, this state lies 6.7 meV per atom below the one without spin. DFT often gives a metal weak moments that the real one lacks, so this one's may not be real.", "A further run with spin–orbit coupling ended with markedly other moments than the ground state's, which may or may not be the coupling's doing.", "The energy above the hull has no value, since the competing phases weren't searched for spins that no one atom holds, which could lower them too. The crystal's state without spin lies at least 58 meV per atom above the hull, by our list of measured and predicted phases in the same method, and perhaps much more. Another structure of this formula, one built by analogy with a form of Eu₃Au, in space group Pnma, lies 53 meV per atom below the crystal's state without spin."]}, "run_times": {"this_property": ["Our DFT code, r²SCAN single point with density of states, 2 runs (4 atoms, 324 k-points, 2,023-point k-mesh for the density of states, spin-polarised): 2.1 to 2.8 min each on 4 vCPUs (Intel Xeon).", "Our DFT code, r²SCAN single point with density of states, 2 runs (4 atoms, 324 k-points, 2,023-point k-mesh for the density of states, spin-polarised): 3.2 to 3.8 min each on 16 vCPUs (Intel Xeon).", "Together these used 2.2 vCPU-hours.", "Of these, the runs added for the analysis of the shells (methods run: r²SCAN) used 60 vCPU-minutes.", "Of these, the runs added for the analysis of the Fermi level (methods run: r²SCAN) used 71 vCPU-minutes.", "A calculation may also rest on runs that weren't added for it."]}}